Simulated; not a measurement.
{"formula": "LiTlPaCl6", "space_group": "P-31c", "property": "band gap", "method": {"name": "HSE06, without phonons or spin–orbit coupling", "program": "dft", "known_error": "We have no test on such magnets, and in our tests on four magnetic dioxides of actinides HSE06 missed the measured gap by 0.3 eV on average."}, "notes": ["HSE06's band edges were sought on its k-mesh, at points where the ground state's bands lie at or near their edges, and where its own levels pointed to a narrower gap. So a place that symmetry doesn't fix is usually taken from those bands, and is only rough.", "Spin–orbit coupling, which is left out, splits a partly filled f shell, and may change this gap markedly.", "Coordinates of k are in the reciprocal axes of the conventional cell.", "The remaining notes are on the crystal's structure and ground state.", "Few compounds of Pa have been made, so a missing competing phase is likelier than usual.", "A partly filled 5f shell has several states in r²SCAN, and a calculation can end in one that is up to 0.1 eV per atom above the lowest, with another gap and another ranking of the magnetic orders.", "r²SCAN puts the filled 5f levels of protactinium too high and the empty ones too low, so the real gap may be much wider than r²SCAN's, as it was by 1.5 to 2 eV in our tests of three dioxides.", "r²SCAN+rVV10 can choose the wrong magnetic order, or give one to a crystal that really has none."], "caution": "The crystal's structure or ground state is in some doubt; see the notes after the results.", "values": {"band_gap_eV": 3.4, "gap_type": "direct", "valence_top_at": "near k = (0.33, 0.33, 0.33)", "conduction_bottom_at": "near k = (0.33, 0.33, 0.33)", "least_direct_gap_eV": 3.4, "band_gap_with_spin_orbit_eV": null}, "structure": {"cell": {"a": 6.762, "c": 13.63}, "sites": [["Li", "2c", "1/3", "2/3", 0.25], ["Tl", "2b", 0, 0, 0], ["Pa", "2d", "2/3", "1/3", 0.25], ["Cl", "12i", 0.0085, 0.3743, 0.1398]], "relaxed_in": "r²SCAN+rVV10", "starting_structure": "a calculated one from the Alexandria database"}, "ground_state": {"method": "r²SCAN+rVV10", "program": "dft", "energy_above_hull_meV_per_atom": 23, "band_gap_eV": 1.31, "band_gap_with_spin_orbit_eV": 1.02, "magnetic_order": "ferromagnetic", "kind_of_order_is_decided_in_this_method": false}, "notes_on_the_results": {"notes": ["Both edges belong to the majority spin.", "The valence bands are as high at Γ, to within 0.01 eV.", "HSE06 with spin–orbit coupling isn't set up here for magnets. The change that the coupling makes in r²SCAN+rVV10 would leave a gap of 3.11 eV, but what it does to this partly filled shell there needn't hold in HSE06.", "The remaining notes are on the crystal's structure and ground state.", "The ground state's moments on protactinium are the spins alone, without the orbital moments that spin–orbit coupling brings. The real moments on protactinium, and their order, may be quite different, or they may vanish.", "The magnetic order is undecided, since the lowest states are too close to rank with confidence."]}, "run_times": {"this_property": ["HSE06 single point with band energies (18 atoms, 18 k-points, bands at 4 k-points, spin-polarised): 8.7 min on 16 vCPUs (Intel Xeon).", "HSE06 single point with band energies (18 atoms, 18 k-points, bands at 4 k-points, spin-polarised): 1.7 min on 32 vCPUs (AMD EPYC).", "PBEsol+U single point, 2 runs (18 atoms, 12 k-points, spin-polarised): 7 s each on 4 vCPUs (AMD EPYC).", "PBEsol+U search for the lowest filling of the orbitals (18 atoms, 12 k-points, spin-polarised, light settings): 5 s on 4 vCPUs (AMD EPYC).", "Together these used 3.3 vCPU-hours."]}}